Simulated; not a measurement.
{"formula": "MgZn7Se8", "space_group": "F-43m", "property": "point defect", "of": {"defect": "N on Se's site", "site": ["Se", "16e", 0.128, 0.128, 0.128]}, "method": {"name": "HSE06 supercell at one k-point, with the atoms relaxed from where r²SCAN left them after a search in PBEsol, and corrected for its size, with r²SCAN's changes of energy in a larger supercell of 128 atoms", "program": "VASP 6.6.1, with our DFT code for the band gap and the permittivities, and pydefect 0.10.1 for the correction", "known_error": "Only two deep acceptors' levels were checked, which were 0.06 and 0.13 eV deeper than measured; it binds localised holes less deeply than our study in r²SCAN, by up to 2 eV in the widest gaps; those tests had no larger supercell and no relaxation in the hybrid."}, "notes": ["Only the nearest neighbours are listed, so longer bonds may be left out. An element's sites are numbered in the order in which the structure lists them.", "The remaining notes are on the crystal's structure and ground state.", "The gap in r²SCAN is typically 20 to 30% too narrow, by our tests."], "caution": "Some of these results are doubtful; see the notes after them.", "structure": {"cell": {"a": 11.402}, "sites": [["Mg", "4a", 0, 0, 0], ["Zn", "4b", 0.5, 0.5, 0.5], ["Zn", "24g", 0, 0.25, 0.25], ["Se", "16e", 0.128, 0.128, 0.128], ["Se", "16e", 0.6251, 0.6251, 0.6251]], "relaxed_in": "r²SCAN", "starting_structure": "an ordered model of a disordered alloy, made by putting other elements into a structure from the Materials Project or the Crystallography Open Database and relaxing it with the learned potential PET-OMat"}, "values": {"host_band_gap_eV": 2.49, "stable_charges": [0, -1], "further_charges_may_be_stable": true, "transition_levels": [{"charges": "0/-1", "above_valence_band_eV": 0.13, "below_conduction_band_eV": 2.36, "kind": "shallow acceptor"}]}, "ground_state": {"method": "r²SCAN", "program": "our DFT code", "energy_above_hull_meV_per_atom": 9, "magnetic_order": "none"}, "notes_on_the_results": {"notes": ["Charges from +3 to −1 were calculated, in a supercell of 64 atoms whose images lie 11.4 Å apart. There, at one mean-value k-point, away from Γ, VASP relaxed 33 defect structures with PBEsol, and then, with r²SCAN, the best at each charge that the defect held. A relaxation stops, often at its first step in the second functional, once it is predicted to gain under 4 meV more in the first or 8 meV in the second, and that gain is counted. One that runs out of steps may have up to 50 meV left. The size correction (after Kumagai and Oba) uses a static permittivity of 9.1. Each of two sites of Se had its own search through the charges. The numbers here are for the site Se1, on which the defect costs least in r²SCAN, to within 0.05 eV, at a charge of 0.", "VASP then relaxed the perfect cell and five of the defect's structures in HSE06, on the same lattice. The perfect cell's atoms hardly moved. The valence-band top is the perfect cell's highest level, moved by r²SCAN's step from its k-point to the true top, and the gap of 2.5 eV is HSE06's by our DFT code.", "With r²SCAN, VASP also relaxed the states that are stable or nearly so in a larger supercell, of 128 atoms whose images lie 16.1 Å apart, and corrected them likewise. That changed their energies by +0.04 eV at +1, −0.02 eV at 0 and −0.01 eV at −1. HSE06 wasn't run in that cell, and its energies at those charges are given the same changes.", "As the Fermi level rises through the gap, the defect's charge goes from 0 to −1. (0/−1) is shallow: no deeper state of its hole was found, and a hydrogen-like model with a calculated band mass of 0.8 free-electron masses binds it by roughly 0.13 eV. No positive state was found to be stable in the gap (but no starting structure put a second hole into the first one's distortion).", "Counting from the valence-band top, the study from r²SCAN's energies, in the same gap, has (0/−1) at 0.16 eV. That study's energy at a charge of 0 isn't plain r²SCAN's, whose self-interaction tends to spread a carrier. The trapped hole's energy is taken from its orbital, as calculated in the same structure without that carrier.", "At a charge of −1, it has 3 Zn at 1.96 Å and 1 Mg at 2.02 Å, where Se had 3 Zn at 2.45 Å and 1 Mg at 2.53 Å.", "At a charge of +1 it can rearrange, but the best such structure that was found misses being stable by 0.06 eV where it comes nearest: it has 1 Se at 1.98 Å, 2 Zn at 2.00 to 2.02 Å and 1 Mg at 2.08 Å, where Se had 3 Zn at 2.45 Å and 1 Mg at 2.53 Å (of which 1 Zn is now 4.19 Å away), and lies 1.2 Å off the site, and one Se atom has moved 1.0 Å towards the defect's site.", "The defect's own relaxation in HSE06 gained 0.17 eV at +2, 0.02 eV at +1, 0.02 eV at 0 and 0.00 eV at −1.", "The levels on the other site are only for information, and are from r²SCAN's energies in the first supercell, counted from HSE06's valence-band top. On Se2 it costs 0.39 eV more in mid-gap, and has (0/−1) at 0.17 eV.", "These further numbers aren't settled. Another state at a charge of 0 isn't counted, since some of the charge is in a band. If it is counted, then by HSE06's own states, at +2, +1, 0 and −1, (0/−1) lies 0.20 eV above the valence-band top. The energy of so spread a hole depends on the cell. At its one k-point, the perfect crystal's highest filled level lies 0.12 eV below the valence-band top, and the hole gains up to 0.09 eV by exchange with itself.", "A shallow level's depth isn't the hybrid's own, since the model takes its mass and permittivity from the study in r²SCAN. HSE06 often makes so wide a gap too narrow, by a few tenths of an eV or, in the widest, by over 2 eV, so levels may lie further from one edge or both than is given, and one just inside the true gap may be missed."]}, "run_times": {"this_property": ["Our DFT code, r²SCAN single point (16 atoms, 3×3×3 k-mesh): 11 s on 4 vCPUs (AMD EPYC).", "Our DFT code, HSE06 single point with band energies (16 atoms, 3×3×3 k-mesh, bands at 1 k-point): 47 s on 16 vCPUs (AMD EPYC).", "Our DFT code, r²SCAN single point with band energies (16 atoms, 4×4×4 k-mesh, bands at 4 k-points): 15 s on 4 vCPUs (AMD EPYC).", "Our DFT code, r²SCAN DFPT Γ-point phonons, permittivity and Born charges with their ground state (16 atoms, 4×4×4 k-mesh, further k-points of its own for the field's response): 81 s on 16 vCPUs (AMD EPYC).", "pydefect, finite-size charge corrections, 41 runs: 1 to 3 s each on 4 vCPUs, summing to 93 s.", "Its runs, timed or not, include those on the perfect crystal, and the semilocal search for the defect's structures."]}}